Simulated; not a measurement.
{"formula": "CaNi9Sn2", "space_group": "P4/mbm", "property": "Mössbauer parameters", "of": {"nucleus": "119Sn"}, "method": {"name": "r²SCAN", "program": "dft", "known_error": "In our tests its isomer shifts missed 27 measured ones by 0.12 mm/s on average, and its splittings were typically a quarter off, and too large for tin(II)."}, "notes": ["The parameters are for atoms at rest. Velocities are for the γ ray of 23.87 keV. The splitting has the sign of eQVzz, for the excited level's tabulated quadrupole moment Q of −132 mb (Stone, IAEA, INDC(NDS)-0833, 2021).", "The hyperfine field rests on the calculated magnetic order, leaves out its orbital and dipolar parts, and isn't given as a value. At Sb in Pd₂MnSb it was 15% too large (Phys. Rev. C 13, OSTI 7362589).", "The isomer shift is against CaSnO₃ or SnO₂, from the density at the nucleus by a straight line that is fitted to the measured shifts of 27 sites. How well it ranks similar crystals hasn't been tested.", "Spin–orbit coupling is left out, which can move the gradients at and beside Sn. In our tests it moved some heavy elements' by next to nothing, and Bi's in Bi₂Se₃ by over half.", "The gradients are those of the magnetic state, whose order, uneven filling of the orbitals or slight distortion can give a site a gradient or an asymmetry that the structure's symmetry forbids.", "Where the asymmetry is near 1, the signs and Vzz's axis say little.", "The remaining notes are on the crystal's structure and ground state.", "r²SCAN can give a metal moments that are too large, or that the real one lacks, and can choose the wrong order."], "structure": {"cell": {"a": 8.111, "c": 4.914}, "sites": [["Ca", "2a", 0, 0, 0], ["Ni", "2c", 0, 0.5, 0.5], ["Ni", "8j", 0.0673, 0.2074, 0.5], ["Ni", "8k", 0.1732, 0.6732, 0.2512], ["Sn", "4g", 0.3714, 0.8714, 0]], "relaxed_in": "r²SCAN", "starting_structure": "a calculated one from the Alexandria database"}, "values": {"sites": {"Sn": {"isomer_shift_mm_per_s": 1.54, "quadrupole_splitting_mm_per_s": 0.31, "Vzz_1e21_V_per_m2": -3.29, "asymmetry": 0.93, "Vzz_axis": "at right angles to c", "contact_hyperfine_field_T": null}}}, "ground_state": {"method": "r²SCAN", "program": "dft", "energy_above_hull_meV_per_atom": 53, "magnetic_order": "antiferromagnetic"}, "notes_on_the_results": {"notes": ["At Sn the calculation gives a contact hyperfine field of zero.", "By Löwdin's projections, Sn's valence shell holds 1.45 s and 3.10 p electrons, of which the p orbital along the axis of Vzz holds 0.99 electrons, and the two across it 1.05 each on average. These counts move charge from anions to cations, so they compare only between sites with like neighbours, and to about 0.03 electron. In our tests an imbalance of under 0.2 electron followed the gradient poorly. In a few test crystals an s electron was worth about +3.6 mm/s of shift, and a p electron −0.4."]}, "run_times": {"this_property": ["r²SCAN single point with electric field gradients, 2 runs (48 atoms, spin-polarised): 2.4 min (5×5×5 k-mesh) and 3.8 min (150 k-points) on 16 vCPUs (Intel Xeon).", "r²SCAN single point (48 atoms, 150 k-points, spin-polarised): 2.1 min on 16 vCPUs (AMD EPYC).", "Together these used 2.2 vCPU-hours."]}}